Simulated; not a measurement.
{"formula": "Co4Rh", "space_group": "I4/m", "property": "magnetic moments under pressure", "method": {"name": "r²SCAN, from cells of slightly less and more volume with the shape and atoms relaxed, at 0 K", "program": "dft", "known_error": "In our tests of r²SCAN on three strongly magnetic metals, the net moment's fall with pressure was within 12% of the measured one in two of them, but three times too small in YFe₂, and in 29 crystals whose d ln m/d ln V was 1 or more, another meta-GGA found no magnetic order in half, and typically differed by a factor of two in the rest."}, "notes": ["The remaining notes are on the crystal's structure and ground state.", "r²SCAN can give a metal moments that are too large, or that the real one lacks, and can choose the wrong order."], "caution": "The crystal's structure or ground state is in some doubt; see the notes after the results.", "structure": {"cell": {"a": 6.45, "c": 2.816}, "sites": [["Co", "8h", 0.1857, 0.3884, 0], ["Rh", "2a", 0, 0, 0]], "relaxed_in": "r²SCAN", "starting_structure": "a calculated one from the Alexandria database"}, "values": {"log_moment_slope_with_log_volume": 0.37, "hydrostatic_bulk_modulus_GPa": 213}, "ground_state": {"method": "r²SCAN", "program": "dft", "energy_above_hull_meV_per_atom": 0, "magnetic_order": "ferromagnetic"}, "notes_on_the_results": {"notes": ["With 2% less and more volume (steps of 0.02 in ln V), and the shape and atoms relaxed, in the same magnetic order, the pressure changes by +4.47 and −4.07 GPa, which is a bulk modulus of 213 GPa. Each 1% of volume changes a by 0.32% and c by 0.36%.", "The integral of the spin density's size, which is 1.99 μB per atom, changes by −0.76% when squeezed and by +0.71% when stretched, so d ln m/d ln V is 0.37. The net moment changes by −0.053 and +0.047 μB per formula unit.", "The remaining notes are on the crystal's structure and ground state.", "The ground state leaves out spin–orbit coupling, which is strong on Rh, and can change or remove the moments, and with them the order and any gap."]}, "run_times": {"this_property": ["r²SCAN relaxation in a fixed cell, 5 runs (5 atoms, 1,536 k-points, spin-polarised): from 14 s to 21 s (both of those: 3 steps) on 16 vCPUs (AMD EPYC), summing to 86 s."]}}